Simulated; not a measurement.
{"formula": "Zn4MnSe4S", "space_group": "Imm2", "property": "phonon spectrum", "method": {"name": "harmonic phonons by finite displacements in r²SCAN", "program": "The DFT code for the forces and phonopy 4.13 for the dynamical matrices, with our own scripts for the force constants, their interpolation and the sums", "known_error": "In our tests of r²SCAN on magnetic insulators, mostly with a U, the highest optical frequency at Γ, without any longitudinal shift, was typically 1% from the measured one and at worst 35% (17 crystals), and the entropy, which lacks the spins' part, up to 22% too low (4). Those tests had phonopy's usual interpolation, and not this one, which hasn't been tested against measurement. It's least sure for the softest sound waves, which it can make too stiff or too soft, and so for the displacements, above all in layers, chains or molecules."}, "notes": ["The force constants are from frozen waves at 6 distinct wavevectors, on a superlattice that is at least 7 Å across.", "Its magnetic state has less symmetry than its space group, as has any distortion that comes with it, which can split modes, and where it makes two kinds of one named point, the softer is listed.", "The LO–TO splitting is from Born charges and ε∞ found by perturbation theory with PBEsol+U, on the crystal as relaxed in PBEsol+U, with a U of 3.9 eV on Mn, so the longitudinal modes and the highest frequency are less sure than the rest.", "The optical frequencies at Γ are without the shift of the longitudinal modes.", "On a superlattice under 10 Å across the displacements may be off by 5% or more, since it has few of the long waves on which they rest.", "The sums over the modes are given whether or not the crystal survives to each temperature, and leave out anharmonicity, thermal expansion and the spins' part.", "An instability between the calculated wavevectors could be missed, as could a weak one to a uniform strain.", "The Debye temperature is that of a Debye spectrum with the same mean frequency, and can lie far from the usual one, which rests on the sound waves.", "Wavevectors q are in the reciprocal axes of the conventional cell. After ≡ comes the shortest equivalent one.", "The remaining notes are on the crystal's structure and ground state.", "r²SCAN can choose the wrong magnetic order, or give one to a crystal that really has none."], "caution": "The crystal's structure or ground state is in some doubt; see the notes after the results.", "structure": {"cell": {"a": 3.992, "b": 19.918, "c": 5.66}, "sites": [["Zn", "4d", 0, 0.2011, 0], ["Zn", "4d", 0, 0.4024, 0.0028], ["Mn", "2a", 0, 0, 0.0317], ["Se", "4d", 0, 0.1, 0.7536], ["Se", "4d", 0, 0.3017, 0.7516], ["S", "2b", 0, 0.5, 0.7696]], "relaxed_in": "r²SCAN", "starting_structure": "a calculated one, made by putting other elements into a structure from the Materials Project or the Crystallography Open Database and relaxing it with the learned potential PET-OMat"}, "values": {"has_imaginary_modes": false, "highest_frequency_cm-1": 314, "optical_frequencies_at_gamma_cm-1": [51, 58, 71, 74, 80, 83, 89, 94, 124, 133, 187, 188, 192, 203, 204, 204, 206, 206, 207, 209, 211, 218, 227, 230, 284, 295, 300], "highest_longitudinal_frequency_at_gamma_cm-1": 313, "frequencies_at_zone_boundary_cm-1": {"q = (0, 0, 1) ≡ (0, 1, 0)": [27, 33, 40, 48, 67, 69, 69, 72, 79, 80, 97, 100, 160, 165, 197, 199, 203, 204, 204, 205, 206, 209, 210, 216, 221, 233, 245, 284, 300, 308], "q = (0, 1/2, 1/2)": [54, 55, 56, 59, 60, 62, 63, 67, 70, 74, 117, 126, 149, 154, 174, 205, 205, 206, 206, 206, 207, 207, 212, 217, 226, 228, 240, 288, 300, 300], "q = (1/2, 0, 1/2)": [56, 56, 64, 68, 80, 81, 86, 86, 97, 100, 163, 170, 171, 175, 185, 194, 196, 206, 207, 208, 209, 211, 211, 213, 215, 221, 223, 287, 290, 305], "q = (1/2, 1/2, 0)": [67, 67, 73, 73, 76, 77, 81, 84, 88, 93, 150, 150, 171, 173, 199, 200, 206, 207, 207, 208, 209, 210, 212, 213, 220, 221, 226, 284, 289, 311]}, "dispersion_cm-1": {"(ζ, 0, 0)": {"ζ = 0": [0, 0, 0, 51, 58, 71, 74, 80, 83, 89, 95, 124, 133, 187, 188, 192, 203, 204, 206, 206, 207, 209, 211, 219, 227, 230, 232, 284, 295, 313], "ζ = 1/2*": [62, 72, 73, 73, 75, 79, 79, 86, 87, 94, 148, 153, 162, 186, 189, 204, 206, 207, 207, 208, 209, 210, 211, 216, 216, 224, 225, 284, 289, 311], "ζ = 1": [27, 33, 40, 48, 67, 69, 69, 72, 79, 80, 97, 100, 160, 165, 197, 199, 203, 204, 204, 205, 206, 209, 210, 216, 221, 233, 245, 284, 300, 308]}, "(0, ζ, 0)": {"ζ = 0": [0, 0, 0, 51, 58, 71, 74, 80, 83, 89, 95, 124, 133, 187, 188, 193, 203, 204, 204, 206, 206, 209, 209, 219, 227, 230, 240, 284, 300, 308], "ζ = 1/2*": [15, 23, 38, 43, 63, 63, 71, 79, 80, 91, 100, 105, 147, 176, 194, 196, 203, 204, 204, 206, 206, 209, 209, 218, 223, 232, 242, 284, 300, 308], "ζ = 1": [27, 33, 40, 48, 67, 69, 69, 72, 79, 80, 97, 100, 160, 165, 197, 199, 203, 204, 204, 205, 206, 209, 210, 216, 221, 233, 245, 284, 300, 308]}, "(0, 0, ζ)": {"ζ = 0": [0, 0, 0, 51, 58, 71, 74, 80, 83, 89, 95, 124, 133, 187, 188, 192, 203, 204, 204, 206, 207, 209, 211, 218, 227, 230, 233, 295, 299, 300], "ζ = 1/2*": [54, 55, 56, 59, 59, 59, 62, 68, 71, 74, 117, 132, 138, 167, 168, 205, 205, 206, 206, 206, 207, 207, 212, 218, 224, 230, 240, 288, 300, 300], "ζ = 1": [27, 33, 40, 48, 67, 69, 69, 72, 79, 80, 97, 100, 160, 165, 197, 199, 203, 204, 204, 205, 206, 209, 210, 216, 221, 233, 245, 284, 300, 308]}}, "density_of_states": {"bin_width_cm-1": 20, "percent_of_modes": [0, 1, 7, 15, 10, 2, 2, 4, 7, 4, 30, 8, 0, 0, 7, 3]}, "mean_frequency_cm-1": 164, "mean_frequency_by_element_cm-1": {"Zn": 146, "Mn": 164, "Se": 159, "S": 254}, "debye_temperature_of_the_mean_frequency_K": 315, "widest_gap_cm-1": 39, "branch_groups": [{"branches": 27, "range_cm-1": [0, 245], "kinetic_energy_percent": {"Se": 44, "Zn": 44}}, {"branches": 3, "range_cm-1": [284, 314], "kinetic_energy_percent": {"S": 78, "Mn": 13}}], "zero_point_energy_meV_per_atom": 30.5, "vibrational_free_energy_meV_per_atom": {"50 K": 30, "100 K": 25, "200 K": 5, "298 K": -26, "600 K": -165, "1000 K": -409}, "vibrational_entropy_J_per_K_mol_atoms": {"50 K": 4.5, "100 K": 12.6, "200 K": 25.9, "298 K": 35.0, "600 K": 51.9, "1000 K": 64.5}, "isochoric_heat_capacity_J_per_K_mol_atoms": {"50 K": 7.8, "100 K": 15.9, "200 K": 21.9, "298 K": 23.5, "600 K": 24.6, "1000 K": 24.8}, "isochoric_specific_heat_at_298_K_J_per_g_K": 0.353, "mean_on_site_force_constant_N_per_m": {"Zn": 100, "Mn": 108, "Se": 138, "S": 134}, "rms_displacement_along_one_axis_at_298_K_Å": {"Zn": 0.115, "Mn": 0.114, "Se": 0.1, "S": 0.103}, "rms_displacement_along_one_axis_at_0_K_Å": {"Zn": 0.049, "Mn": 0.05, "Se": 0.042, "S": 0.052}, "rms_displacement_by_axis_at_298_K_Å": {"Zn": {"a": 0.114, "b": 0.113, "c": 0.117}, "Mn": {"a": 0.115, "b": 0.116, "c": 0.112}, "Se": {"a": 0.099, "b": 0.099, "c": 0.101}, "S": {"a": 0.104, "b": 0.099, "c": 0.105}}}, "ground_state": {"method": "r²SCAN", "program": "dft", "energy_above_hull_meV_per_atom": 13, "magnetic_order": "antiferromagnetic"}, "notes_on_the_results": {"notes": ["For the interpolation, each force constant, apart from the dipoles' part, which is summed by Ewald's method, is shared among its pair's periodic images, with weights that fall as the seventh power of their distance, and the shares are then adjusted to meet Born and Huang's conditions of rotational invariance and zero stress. That leaves the modes at the superlattice's own wavevectors as they were calculated.", "The zone's boundary is listed only where a wave doubles the cell. The softest mode there has 54% of its kinetic energy on Se and 46% on Zn, and moves the atoms mostly along a.", "The forces are those of its calculated antiferromagnetic order at 0 K.", "The dispersion's lines are in the reciprocal axes of the conventional cell, and run from Γ up to the wave that doubles the primitive cell. A point with * is interpolated, which is least sure for the lowest branches, and can make a real mode imaginary, or an imaginary one real. At ζ = 0 the longitudinal modes have their shift for that direction. On a superlattice under 10 Å across, a low mode with * can be off by half or more, as one was in our test of HfVGe. The moments make some equivalent directions unlike. Each line is only one of those, and its indices don't say which.", "The remaining notes are on the crystal's structure and ground state.", "Without a U, the gap in r²SCAN of a compound with moments on an open d shell can be several times too narrow."]}, "run_times": {"this_property": ["r²SCAN single point, 142 runs (spin-polarised): from 16 s (20 atoms, 60 k-points) to 2.0 min (40 atoms, 30 k-points) on 16 vCPUs, summing to 99 min.", "PBEsol+U single point (20 atoms, 24 k-points, spin-polarised): 24 s on 4 vCPUs (AMD EPYC).", "PBEsol+U single point (20 atoms, 100 k-points, spin-polarised): 21 s on 16 vCPUs (AMD EPYC).", "PBEsol+U relaxation (20 atoms, 24 k-points, spin-polarised, 5 steps): 16 s on 16 vCPUs (AMD EPYC).", "PBEsol+U single point with band energies, 2 runs (20 atoms, 100 k-points, spin-polarised): 26 s (bands at 16 k-points) and 42 s (bands at 57 k-points) on 16 vCPUs (AMD EPYC).", "PBEsol+U DFPT permittivity and Born charges with their ground state (20 atoms, 36 k-points, 243-point k-mesh for the density and further k-points of its own for the field's response, spin-polarised): 2.9 min on 32 vCPUs (AMD EPYC).", "phonopy, phonon spectrum and thermal properties from given force constants (10 atoms): 3 s on 4 vCPUs (AMD EPYC).", "phonopy, phonon spectrum and thermal properties from given force constants (10 atoms): 21 s on 1 vCPU (Intel Xeon).", "phonopy, phonon density of states from given force constants (10 atoms): 8 s on 1 vCPU (Intel Xeon).", "phonopy, phonon dispersion from given force constants (10 atoms): 1 s on 1 vCPU (Intel Xeon).", "Together these used 28 vCPU-hours."]}}